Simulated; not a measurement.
{"formula": "La2Ag2O2TeSe", "space_group": "P4mm", "property": "point defect", "of": {"defect": "Se vacancy"}, "method": {"name": "HSE06 supercell at one k-point, with the atoms held where r²SCAN left them after a search in PBEsol, and corrected for its size", "program": "VASP 6.6.1, with our DFT code for the band gap and the permittivities, and pydefect 0.10.1 for the correction", "known_error": "Seven anion vacancies' levels were 0.5 eV from measured ones on average."}, "notes": ["Charges from +2 to −2 were calculated, in a supercell of 64 atoms whose images lie 11.8 Å apart. There, at one mean-value k-point, away from Γ, VASP relaxed twelve defect structures with PBEsol, and then, with r²SCAN, the best at each charge that the defect held. A relaxation stops, often at its first step in the second functional, once it is predicted to gain under 4 meV more in the first or 8 meV in the second, and that gain is counted. One that runs out of steps may have up to 50 meV left. The size correction (after Kumagai and Oba) uses a static permittivity of 17 to 23 by axis.", "The remaining notes are on the crystal's structure and ground state.", "r²SCAN puts Cu's and Ag's filled d levels too high, so such a compound's gap is typically 0.6 to 1.1 eV too narrow, and can close.", "With spin–orbit coupling a gap in r²SCAN is usually too narrow, so it needn't be nearer the real one than the gap without."], "caution": "Some of these results are doubtful; see the notes after them.", "structure": {"cell": {"a": 4.183, "c": 9.701}, "sites": [["Ag", "2c", 0.5, 0, 0], ["La", "1a", 0, 0, 0.3555], ["La", "1b", 0.5, 0.5, 0.5995], ["O", "2c", 0.5, 0, 0.4788], ["Te", "1a", 0, 0, 0.7943], ["Se", "1b", 0.5, 0.5, 0.1888]], "relaxed_in": "r²SCAN", "starting_structure": "a calculated one from the Open Quantum Materials Database"}, "values": {"host_band_gap_eV": 2.05, "stable_charges": [2, 1, 0], "transition_levels": [{"charges": "+2/+1", "above_valence_band_eV": 0.33, "below_conduction_band_eV": 1.71}, {"charges": "+1/0", "above_valence_band_eV": 0.43, "below_conduction_band_eV": 1.62}]}, "ground_state": {"method": "r²SCAN", "program": "our DFT code", "energy_above_hull_meV_per_atom": 3, "magnetic_order": "none"}, "notes_on_the_results": {"notes": ["VASP then ran HSE06 on five of the defect's structures and on the perfect cell, with the atoms held. Those are the states that were stable in r²SCAN or might become so, and the hybrid hasn't tested any other charge. The valence-band top is the perfect cell's highest level, moved by r²SCAN's step from its k-point to the true top, and the gap of 2.0 eV is HSE06's by our DFT code. These values leave out spin–orbit coupling, which narrows the ground state's gap by 0.19 eV.", "As the Fermi level rises through the gap, the defect's charge goes from +2 to +1, then 0. (+2/+1) lies 0.33 eV above the valence-band top and 1.71 eV below the conduction-band bottom. (+1/0) lies 0.43 eV above the valence-band top and 1.62 eV below the conduction-band bottom. No negative state was found to be stable in the gap (though the crossing (0/−1) lies only 0.01 eV inside the conduction band).", "Counting from the valence-band top, the study from r²SCAN's energies, in the same gap, has (+2/+1) at 0.27 eV; (+1/0) at 0.34 eV; (0/−1) at 1.95 eV.", "At a charge of +2, its 4 nearest Ag (at first 2.78 Å away) move about 0.2 Å outwards, and its 4 nearest La (at first 3.37 Å away) move about 0.1 Å outwards. At a charge of +1, with one unpaired electron, its 4 nearest Ag (at first 2.78 Å away) move about 0.1 Å inwards, and its 4 nearest La (at first 3.37 Å away) move about 0.05 Å outwards. At a charge of 0, its 4 nearest Ag (at first 2.78 Å away) move about 0.3 Å inwards, and its 4 nearest La (at first 3.37 Å away) move about 0.05 Å outwards.", "The charge +1 is stable by only 0.05 eV, which is within this method's error, so it may not be stable at all."]}, "run_times": {"this_property": ["Our DFT code, r²SCAN single point (8 atoms, 64 k-points): 11 s on 4 vCPUs (AMD EPYC).", "Our DFT code, HSE06 single point with band energies (8 atoms, 64 k-points, bands at 1 k-point): 46 s on 16 vCPUs (AMD EPYC).", "Our DFT code, r²SCAN single point with band energies (8 atoms, 147 k-points, bands at 4 k-points): 12 s on 4 vCPUs (AMD EPYC).", "Our DFT code, r²SCAN DFPT Γ-point phonons, permittivity and Born charges with their ground state (8 atoms, 100 k-points, further k-points of its own for the field's response): 39 s on 16 vCPUs (AMD EPYC).", "pydefect, finite-size charge corrections, 17 runs: 2 to 4 s each on 4 vCPUs, summing to 45 s.", "Its runs, timed or not, include those on the perfect crystal, and the semilocal search for the defect's structures."]}}